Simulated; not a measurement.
{"formula": "LiOsO3", "space_group": "R-3c", "property": "dielectric response", "method": {"name": "r²SCAN finite displacements for the vibrations and the Born charges, by forces and Berry phases, and HSE06 perturbation theory for the electronic permittivity, at 0 K, in its magnetic order", "program": "dft", "known_error": "In our tests of this method on magnetic insulators in which HSE06 gave a value, most of them with a U, the electronic permittivity was typically 5% from the measured one (12 crystals, whose mean errors reached 10%), and the static one typically 7% (15, many measured at room temperature, whose mean errors reached 21%), but no tested crystal had a moment on a 4d or 5d metal."}, "notes": ["Perturbation theory here doesn't take r²SCAN with spin, so the electronic permittivity is HSE06's, on the same structure.", "The indices and the reflectance, at normal incidence, hold well below the gap and above the vibrations, and the polarisability is by Clausius and Mossotti's relation. A single permittivity is a mean over directions, and the single index and the reflectance follow from the mean electronic permittivity. The principal indices are listed lowest first, and the birefringence is their spread.", "Tensors have x along a and y in the plane of a and b, and a Born tensor is that of the atom at its site's listed position, with a row for each direction of the field.", "The listed frequencies are harmonic, at Γ and transverse, with each degenerate set given once, and a negative one is imaginary. Stability away from Γ wasn't calculated.", "The values leave out spin–orbit coupling.", "The remaining notes are on the crystal's structure and ground state.", "A real form can lie above another if it is made at high pressure or temperature. DFT can also misrank two forms, as r²SCAN puts rutile above anatase, and hcp Co above bcc.", "With spin–orbit coupling a gap in r²SCAN is usually too narrow, so it needn't be nearer the real one than the gap without.", "The magnetic orders were compared without spin–orbit coupling, which is strong on Os, and can change which is lowest.", "r²SCAN can choose the wrong magnetic order, or give one to a crystal that really has none."], "caution": "Some of these results are doubtful; see the notes after them.", "values": {"static_permittivity": null, "electronic_permittivity": 9.94, "ionic_permittivity": null, "refractive_index": 3.15, "principal_refractive_indices": [3.086, 3.086, 3.283], "birefringence": 0.197, "reflectance_below_the_gap": 0.269, "electronic_polarisability_Å3_per_formula_unit": 8.82, "static_permittivity_tensor": null, "electronic_permittivity_tensor": [[9.53, 0, 0], [0, 9.53, 0], [0, 0, 10.8]], "born_charges_e": [{"site": "Li", "mean": 1.14, "tensor": [[1.16, 0, 0], [0, 1.16, 0], [0, 0, 1.1]]}, {"site": "Os", "mean": 8.71, "tensor": [[8.25, -2.2, 0], [2.2, 8.25, 0], [0, 0, 9.65]]}, {"site": "O", "mean": -3.29, "tensor": [[-1.98, 0, 0], [0, -4.29, -2.64], [0, -2.67, -3.58]]}], "infrared_active_frequencies_cm-1": [-152, 225, 269, 312, 317, 509, 576, 630], "permittivity_that_each_adds": null, "other_optical_frequencies_cm-1": [-105, 213, 243, 409, 410, 410, 415, 528, 720, 781], "highest_polar_longitudinal_frequency_cm-1": 819}, "structure": {"cell": {"a": 5.1, "c": 13.145}, "sites": [["Li", "6a", 0, 0, 0.25], ["Os", "6b", 0, 0, 0], ["O", "18e", 0.3744, 0, 0.25]], "relaxed_in": "r²SCAN", "starting_structure": "a calculated one from the Materials Project"}, "ground_state": {"method": "r²SCAN", "program": "dft", "energy_above_hull_meV_per_atom": 7, "magnetic_order": "antiferromagnetic"}, "notes_on_the_results": {"notes": ["The static permittivity is too unsure to count as a result. A vibration at Γ is imaginary, at 152i cm⁻¹, so in r²SCAN the crystal would distort, unless zero-point motion or heat holds it. The ions' response holds only at a minimum. Moving the atoms along the vibration at 152i cm⁻¹ would lower the space group to R3c. From the electrons and the real vibrations alone, the static permittivity would be 28.2 in the plane of a and b and 32.1 along c, with a mean of 29.5. That leaves out a polar vibration that came out imaginary or at zero, so a real crystal's value may be far higher for a field along that vibration's dipole.", "The lowest optical vibration's kinetic energy is 92% Li, and the highest one's 100% O.", "Where the gap without exact exchange is narrow or closed, as it is here, HSE06's electronic permittivity can be far off.", "Whether it has a gap depends on its magnetic state, since it is a metal in at least one other that was tried.", "The structure's symmetry forbids piezoelectricity.", "For comparison, the crystal was relaxed again and calculated wholly in PBEsol, with a U of 2.5 eV on Os. Its volume there is 0.2% smaller. Its gap on the k-mesh is then 0.72 eV. That gives a mean electronic permittivity of 17.47 and no firm static one, with the lowest vibration at 138i cm⁻¹. That relaxation, and any run in PBEsol with phonons or Berry phases, count in this record's times, but not in its values.", "The remaining notes are on the crystal's structure and ground state.", "The crystal lies 7 meV per atom above another structure of this formula, one from the Materials Project in space group R3c.", "Without a U, the gap in r²SCAN of a compound with moments on an open d shell can be several times too narrow."]}, "run_times": {"this_property": ["r²SCAN finite-difference Γ-point phonons with their ground state (10 atoms, 6×6×6 k-mesh, spin-polarised): 95 s on 16 vCPUs (Intel Xeon).", "r²SCAN single point with Berry-phase polarisation, 6 runs (10 atoms, 8×8×8 k-mesh, spin-polarised): 6 to 43 s each on 16 vCPUs (Intel Xeon), summing to 2.8 min.", "HSE06 single point (10 atoms, 108 k-points, spin-polarised): 14 s on 16 vCPUs (Intel Xeon).", "HSE06 DFPT permittivity and Born charges with their ground state (10 atoms, 108 k-points, further k-points of its own for the field's response, spin-polarised): 7.2 min on 32 vCPUs (Intel Xeon).", "PBEsol+U single point, 3 runs (10 atoms, spin-polarised): from 5 s (108 k-points) to 11 s (432 k-points) on 4 vCPUs, summing to 26 s.", "PBEsol+U relaxation (10 atoms, 6×6×6 k-mesh, spin-polarised, 5 steps): 7 s on 16 vCPUs (AMD EPYC).", "PBEsol+U single point with band energies, 2 runs (10 atoms, 432 k-points, spin-polarised): 10 s (bands at 98 k-points) and 13 s (bands at 248 k-points) on 16 vCPUs (AMD EPYC).", "PBEsol+U single point with band energies (10 atoms, 432 k-points, bands at 60 k-points, spin-polarised): 12 s on 4 vCPUs (Intel Xeon).", "PBEsol+U DFPT Γ-point phonons, permittivity and Born charges with their ground state (10 atoms, 6×6×6 k-mesh, further k-points of its own for the field's response, spin-polarised): 79 s on 16 vCPUs (Intel Xeon).", "Together these used 5.6 vCPU-hours."]}}